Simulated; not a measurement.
{"property": "core-level binding energies and their shifts (XPS)", "surface": "α-cristobalite SiO₂(101) with 4.9 single silanols per nm²", "species": "What this step leaves on the surface.", "step": "First ligand exchange, on α-cristobalite SiO₂(101) with 4.9 single silanols per nm²: MoCl₅ binds at O–H and loses Cl as HCl", "equation": "O–H* + MoCl₅ → O–MoCl₄* + HCl", "notation": "A star marks what is bound to the surface.", "molecules": ["MoCl₅, molybdenum pentachloride", "HCl, hydrogen chloride"], "structure_from": "r²SCAN+rVV10 in our DFT code relaxed it, after a search with a learned potential. In that functional the step's energy is -0.53 eV, where a negative one is downhill. That doesn't show that the step occurs, and the product may have lower forms.", "series": ["Core levels after a step on several surfaces: MoCl₅ binds at X–H and loses Cl as HCl, changing the surface", "Core levels after a step on α-cristobalite SiO₂(101) with 4.9 single silanols per nm²: MCl₅ binds at O–H and loses Cl as HCl, changing the central atom M", "Core levels after a step on α-cristobalite SiO₂(101) with 4.9 single silanols per nm²: a precursor of Mo binds at O–H and loses Cl as HCl, changing the rest of the precursor"], "slab": "The slab was cut from the bulk crystal, with two sheets of tetrahedra. Its lowest layers are held at the bulk's places, and their cut bonds are capped with H. Its top was annealed with the learned potential PET-MAD-S 1.6, and r²SCAN+rVV10 then chose among several forms. Here its cell has 64 O, 32 Si, 15 H, Mo and 4 Cl in all, on 1.63 nm², which makes 0.61 of the added species per nm².", "definition": "A binding energy is the energy that takes one electron out of that atom's core shell, with the other electrons relaxed and the nuclei held, as in the main line of an X-ray photoelectron spectrum (XPS). It counts from the clean face's vacuum level, with the substrate's own lines held where they are on the clean face, as spectra are aligned in practice. A measured spectrum counts from the sample's Fermi level, and so lies several eV lower, so it's the distances between the lines here, the substrate's included, that compare with one. A shift is this line less the other, so that a positive one is a higher binding energy. Its initial-state part is the change in the depth of the shell's Kohn–Sham level without a hole, and its final-state part is the rest, which is negative where the hole is better screened. Satellites, multiplets and vibrations are left out.", "method": "Plane-wave PAW DFT in VASP 6.6.1, in r²SCAN, HSE06 and PBEsol, all on that one structure, with a cutoff of 450 eV, real-space projectors, Gaussian smearing of 0.05 eV, the Γ point, and the Coulomb kernel cut off across the vacuum. The PAW files are O, Si_GW, H, Mo_sv and Cl_GW. Each energy is the difference of two self-consistent total energies, with and without the hole (ΔSCF). The hole is spherical and has no spin, and the rest of the core is frozen. The runs are spin-polarised, with the total moment held at 1 μB. The electron leaves the slab. Our own classical correction turns the thin slab, with a hole in every cell, into a thick solid with one hole. It treats the hole as a charge in a layered dielectric (after Komsa and Pasquarello, Phys. Rev. Lett. 110, 095505, 2013), whose permittivity is the slab's own answer to a field in r²SCAN. With a hole the bands' fillings are held, with few or no empty bands, so VASP's warnings of too few bands and of their order are expected. The energy is minimised until a step gains under 3 meV, or for at most 21 steps (twice, if those still gain over 30), in PBEsol from the ground state's orbitals, and then in each other functional from the last one's. That aims at the state which grows out of the ground state, though where the hole pulls an empty level down, electrons can drift into it. Charges are Bader's, from critic2, and count the hole's own. They're only a rough guide to a shift, since a hole makes its atom's basin swell, and the border between two atoms of one element moves easily. So a species' gain of Bader electrons overstates what the hole draws from the slab, most of all where its atom is bonded to the surface. A bond here is a distance within about 0.4 Å of the sum of two covalent radii.", "scale": "", "known_errors": "Our lab check was on OH, water and small molecules on oxides, half of them on TiO₂. r²SCAN missed 14 measured shifts between two lines of one element in one sample by 0.30 eV on average, or 11% of their mean size (HSE06 by 0.31 eV and PBEsol by 0.29 eV), and by 1.1 at most, and had the right sign in 14 of the 14 of 0.2 eV or more. It missed 4 distances between lines of unlike elements by 0.34 eV on average, or 0.16% (HSE06 by 0.26 eV and PBEsol by 0.53 eV), and by 0.5 at most. That met our own marks. It had no case like this one, with such a species on this sort of substrate, so these values' errors may be larger. A transition metal's own line in a compound is less sure: r²SCAN missed 6 measured shifts of Ti, Cr, Fe and Co between gases by 0.45 eV on average, or 18% (HSE06 by 0.30 eV). The scale of Mo is set in a metallic crystal, and carries over to other materials less well. On such scales r²SCAN's binding energies of gases were off from measurements by -0.1 to +0.1 eV for Sn, -1.2 to -0.3 eV for Ti, -1.1 to -0.3 eV for Cr, +0.3 to +0.4 eV for Fe and +0.2 to +0.9 eV for Co (at most 0.3%), and no other element was tested. A distance between such a line and another element's has that error too, and shifts between like compounds should be surer. On the molecules by which we chose the PAW files, r²SCAN's shifts differed on average from those of all-electron PySCF, whose whole core relaxes, by 0.17 eV for Mo (3%; 4 molecules; 0.04 eV in the final-state part alone), 0.09 eV for Cl (3%; 7 molecules; 0.03 eV in the final-state part alone), 0.03 eV for O (2%; 8 molecules; 0.05 eV in the final-state part alone) and 0.18 eV for Si (7%; 6 molecules; 0.11 eV in the final-state part alone). In tests on a few insulators and semiconductors, a line moved by 0.03 eV on average and 0.16 at most with the holes twice as far apart, at the same coverage (21 holes, in PBEsol); by 0.03 eV on average and 0.10 at most with a thicker slab (9 holes, in PBEsol); by 0.01 eV on average and 0.08 at most with a finer k-mesh (15 holes, in PBEsol); by 0.03 eV on average and 0.13 at most with a cutoff of 600 eV and exact projectors (9 holes, in r²SCAN). Between our thin slabs of one compound, the distance of the substrate's own lines from each other varies by up to about 0.4 eV (0.7 in SrTiO₃). No shift of a surface species from a free molecule was checked against measurements, and such a one also has the error of the face's vacuum level. The lines are for this coverage, and include the field of the species in the other cells. In three PBEsol tests outside metals, a quarter of the coverage moved a line by 0.14 to 0.37 eV, or 14 to 27% of the species' change to the vacuum level. A line also depends on its structure: bonds 0.02 Å shorter moved one molecule's Hf 4f by 0.22 eV.", "substrate": {"about": "Its own lines are of a hole on one atom near the clean slab's middle, which is only 4 Å under its outermost atoms, moved by their initial-state shifts to the mean of that element's atoms there.", "binding_energy_eV": {"Si 2p3/2": {"r²SCAN": 108.64, "HSE06": 108.69, "PBEsol": 108.4}, "O 1s": {"r²SCAN": 537.97, "HSE06": 537.95, "PBEsol": 537.94}}, "electronic_permittivity_in_the_slab's_middle_in_r²SCAN": 2.2, "change_of_the_vacuum_level_from_the_clean_face's_in_r²SCAN_eV": 0.1}, "lines": [{"line": "Mo 3d5/2", "atom": "Mo1", "which_is": "Mo in Cl4Mo, bonded to 4 Cl, and to O of the surface", "atoms_like_it_with_itself": 1, "bond_lengths_ang": {"Cl": [2.25, 2.25, 2.29, 2.39], "surface O": [1.79]}, "height_over_the_clean_face's_outermost_heavy_atom_ang": 1.4, "rerun": "So r²SCAN and HSE06 were run again from r²SCAN's own ground state, which stops sooner, with less of that transfer, and those are the values here. Where a transfer is real, the first value may be the better one. PBEsol's correction for the images takes the new dipole too. At first r²SCAN gave 238.49 eV.", "doubt": "Its energy was slow to settle, probably as electrons drifted into a level that the hole pulls down. So every functional's value may include some or all of that transfer, and a measured line may be split, or lie higher. The atom has a moment, so its measured line is split by the hole's spin, and this is only about the mean of those parts. The functionals differ by over 1 eV, which is far more than usual.", "binding_energy_eV": {"r²SCAN": 238.59, "HSE06": 239.34, "PBEsol": 237.99}, "shifts": [{"from": "free Mo(CO)6's Mo bonded to 6 C", "eV": {"r²SCAN": 3.74, "HSE06": 4.49, "PBEsol": 3.19}, "initial-state_part_in_r²SCAN_eV": 4.3, "final-state_part_in_r²SCAN_eV": -0.56}], "in_r²SCAN": {"bader_charge_without_and_with_the_hole_e": [2.18, 1.87], "species'_gain_of_bader_electrons_with_the_hole": 0.37, "moment_without_and_with_the_hole_muB": [0.81, 0.71], "correction_for_the_hole's_images_already_included_eV": 2.17}}, {"line": "Cl 2p3/2", "atom": "Cl2", "which_is": "Cl in Cl4Mo, bonded to Mo", "atoms_like_it_with_itself": 2, "bond_lengths_ang": {"Mo": [2.39]}, "hydrogen_bonds": ["accepted from O, 2.34 Å from the H", "accepted from O, 2.28 Å from the H"], "height_over_the_clean_face's_outermost_heavy_atom_ang": 1.9, "binding_energy_eV": {"r²SCAN": 204.84, "HSE06": 204.91, "PBEsol": 204.86}, "shifts": [{"from": "free HCl's Cl bonded to H", "eV": {"r²SCAN": -2.55, "HSE06": -2.48, "PBEsol": -2.53}, "initial-state_part_in_r²SCAN_eV": -0.01, "final-state_part_in_r²SCAN_eV": -2.54}], "in_r²SCAN": {"bader_charge_without_and_with_the_hole_e": [-0.55, 0.07], "species'_gain_of_bader_electrons_with_the_hole": 0.17, "range_of_the_like_atoms'_initial-state_shifts_from_this_one_eV": [0.0, 0.12], "correction_for_the_hole's_images_already_included_eV": 2.2}}, {"line": "Cl 2p3/2", "atom": "Cl3", "which_is": "Cl in Cl4Mo, bonded to Mo", "atoms_like_it_with_itself": 2, "bond_lengths_ang": {"Mo": [2.25]}, "height_over_the_clean_face's_outermost_heavy_atom_ang": 2.4, "binding_energy_eV": {"r²SCAN": 205.42, "HSE06": 205.5, "PBEsol": 205.37}, "shifts": [{"from": "free HCl's Cl bonded to H", "eV": {"r²SCAN": -1.97, "HSE06": -1.89, "PBEsol": -2.02}, "initial-state_part_in_r²SCAN_eV": 0.63, "final-state_part_in_r²SCAN_eV": -2.6}], "in_r²SCAN": {"bader_charge_without_and_with_the_hole_e": [-0.41, 0.14], "species'_gain_of_bader_electrons_with_the_hole": 0.19, "correction_for_the_hole's_images_already_included_eV": 2.23}}, {"line": "O 1s", "atom": "O4", "which_is": "surface O bonded to Si, and to Mo of the species", "atoms_like_it_with_itself": 1, "bond_lengths_ang": {"Si": [1.68], "species Mo": [1.79]}, "height_over_the_clean_face's_outermost_heavy_atom_ang": -0.4, "binding_energy_eV": {"r²SCAN": 538.59, "HSE06": 538.61, "PBEsol": 538.55}, "shifts": [{"from": "the substrate's own line", "eV": {"r²SCAN": 0.62, "HSE06": 0.66, "PBEsol": 0.61}, "initial-state_part_in_r²SCAN_eV": 1.93, "final-state_part_in_r²SCAN_eV": -1.31}], "in_r²SCAN": {"bader_charge_without_and_with_the_hole_e": [-1.21, -0.77], "correction_for_the_hole's_images_already_included_eV": 2.13}}], "agreement_of_the_functionals": {"shifts_whose_sign_they_agree_on": 4, "shifts_whose_sign_they_disagree_on": 0, "their_mean_span": "0.38 eV, or 17% of the shifts' mean size"}, "clean_face's_top_atoms'_binding_energies_in_r²SCAN_eV": ["O bonded to H and Si, 0.3 Å deep: 538.52", "O bonded to 2 Si, 1.3 Å deep: 538.13", "O bonded to 2 Si, 1.9 Å deep: 538.04", "O bonded to 2 Si, 2.9 Å deep: 537.98"], "structure": {"about": "In Å, with z along the outward normal. The atoms with lines are numbered, and the rest of the species and the slab's nearest atoms follow.", "cell_ang": [[12.857, 0.0, 0.0], [-2.052, 12.692, 0.0], [0.0, 0.0, 21.0]], "atoms": ["Mo1 0.00 0.00 0.00", "Cl2 1.57 1.74 0.46", "Cl3 -1.55 1.27 1.02", "O4 0.21 0.17 -1.77", "Cl -1.52 -1.69 -0.20", "Cl 1.36 -1.37 1.15", "Si 0.11 -0.50 -3.30", "H 0.48 3.32 -0.77", "H 3.38 0.78 -0.66", "O 0.72 0.62 -4.27", "O 0.97 -1.84 -3.27", "O -1.41 -0.86 -3.60", "O -0.17 3.79 -1.31", "O 3.82 0.35 -1.41", "H -2.43 3.38 -1.35", "Si 1.50 2.06 -4.24", "O 2.66 2.04 -3.13", "O -2.70 1.36 -3.30", "O -3.89 -0.95 -2.72"]}, "run_times": ["the ground state of a slab in VASP, in PBEsol and then r²SCAN and then HSE06, with its answer to a field (116 atoms): 4,558 s on 16 vCPUs (Intel Xeon).", "a core hole of a slab in VASP, in PBEsol and then r²SCAN and then HSE06, 4 runs (116 atoms): 1,533 to 2,414 s each on 16 vCPUs (AMD EPYC).", "a core hole of a slab in VASP, in r²SCAN and then HSE06 (116 atoms): 2,276 s on 16 vCPUs (AMD EPYC)."]}